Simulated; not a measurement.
{"formula": "V2B3", "space_group": "Cmcm", "property": "dilute substitutional solute", "of": {"solute": "O", "on_the_site_of": "B"}, "method": {"name": "r²SCAN supercell, relaxed in a fixed cell and corrected for its strain", "program": "dft", "known_error": "In pure non-magnetic metals, plain r²SCAN missed 22 measured heats of solution by 0.13 eV on average and up to 0.5, 32 changes of volume by 0.6 Å³ and up to 3.8, with transition metals' the worst, and 18 bindings with a vacancy by 0.07 eV and up to 0.2, and all three heats at saturation were 0.3 to 0.7 eV too high; no compound was checked."}, "notes": ["One atom of O took the place of one of B in a supercell of 100 atoms that repeats every 9.4 Å, and the atoms were relaxed in the fixed cell. Each of three unlike sites was calculated.", "An element's sites are numbered in the order in which the structure lists them."], "structure": {"cell": {"a": 3.022, "b": 18.337, "c": 2.97}, "sites": [["V", "4c", 0, 0.0706, 0.25], ["V", "4c", 0, 0.7949, 0.25], ["B", "4c", 0, 0.3823, 0.25], ["B", "4c", 0, 0.4764, 0.25], ["B", "4c", 0, 0.669, 0.25]], "relaxed_in": "r²SCAN", "starting_structure": "a measured one from the Crystallography Open Database"}, "values": {"replaces": "B", "site": ["B", "4c", 0, 0.669, 0.25], "heat_of_solution_from_its_element_eV": -0.32, "chemical_potential_of_the_replaced_atom_for_that_heat_from_its_element_eV": -0.4, "heat_of_solution_at_saturation_eV": 3.65, "change_of_volume_Å3_per_solute_atom": 2.7}, "ground_state": {"method": "r²SCAN", "program": "dft", "energy_above_hull_meV_per_atom": 2, "magnetic_order": "none"}, "notes_on_the_results": {"notes": ["Its heat of solution on B3 is −0.32 eV, counted from O₂ molecules, so dissolving it gives off heat. That is for the growth of the host that favours the solute most, with a chemical potential, counted from the element at 0 K, of −0.40 eV for B, in equilibrium with solid VB₂ from the Materials Project and solid V₃B₄ from our own calculations. The heat would be 2.14 eV on B2 and 2.18 eV on B1. At saturation the heat on B3 is 3.65 eV, with chemical potentials, counted from the elements at 0 K, of −3.97 eV for O and −0.40 eV for B, in equilibrium with solid VB₂ from the Materials Project, solid V₃B₄ from our own calculations and solid B₂O₃ from the Materials Project. That heat depends on how stable solid V₃B₄ really is, for which only a predicted structure was used. The higher the heat at saturation, the less dissolves there. The other elements' sites weren't calculated, and may be cheaper.", "With the O on B3, relaxing moves the nearest atoms: 2 B by 0.08 Å outwards. The O ends 0.76 Å off the site, and as nearest neighbours has 5 V at 1.78 to 2.05 Å. By the cell's stress and the host's bulk modulus, each atom of O would swell the crystal by 2.7 Å³, or 33% of a mean atom's volume. This state has no moments, and no run started with one on the solute.", "On B2 the O would change the volume by +4.5 Å³, ends 0.58 Å off the site, and has 2 B at 1.48 Å. On B1 it would change the volume by +4.5 Å³, ends 0.60 Å off the site, and has 2 B at 1.53 Å.", "No site between the atoms was calculated. Each cell was relaxed again after the O had been pushed 0.3 Å off its place, so that no symmetry could hold it. That gained no more than 0.02 eV. A lower form may still have been missed. Zero-point motion and the entropy of vibrations are left out."]}, "run_times": {"this_property": ["Choice of a supercell: 3 s on 16 vCPUs (AMD EPYC).", "r²SCAN single point, 9 runs: from 25 s (10 atoms, 1,800 k-points) to 7.0 min (100 atoms, 180 k-points) on 16 vCPUs, summing to 21 min.", "r²SCAN relaxation in a fixed cell, 9 runs (100 atoms, 18 k-points): from 49 s (5 steps) to 81 s (8 steps) on 16 vCPUs (AMD EPYC), summing to 10 min.", "Together these used 8.3 vCPU-hours.", "Its runs, timed or not, include those on the perfect crystal, but not any shared ones behind its elements' energies and its competing phases."]}}